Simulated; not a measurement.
{"title": "SiF₄(g) → SiF₃* + F*, at two bonded surface atoms (bare Si and bare C) on otherwise H-covered 4H-SiC(11-20)", "sort": "dissociative adsorption", "process": "epitaxy on 4H-SiC from the vapour, or its doping, pretreatment or contamination", "equation": "SiF₄(g) → SiF₃* + F*", "surface": "H-covered 4H-SiC(11-20): the unreconstructed a-plane. Each dangling bond bears H, except at the reacting site. The site is two bonded surface atoms (Si and C), which are bare. What it costs to uncover a site isn't counted. In the equation, * marks a group on the surface.", "molecules": ["silicon tetrafluoride"], "series": [{"series": "dissociative adsorption, as the reaction changes (crystal: 4H-SiC; face: (11-20); cover of the other sites: H; at two bonded surface atoms (bare Si and bare C))", "what_changes": "the reaction", "here": "SiF₄(g) → SiF₃* + F*"}, {"series": "dissociative adsorption, as the face changes (reaction: SiF₄(g) → SiF₃* + F*; crystal: 4H-SiC; cover of the other sites: H)", "what_changes": "the face", "here": "(11-20), at two bonded surface atoms (bare Si and bare C)"}], "method": {"slab": "The slab has 5 atomic layers, and was built at the bulk's r²SCAN+rVV10 lattice constants. Its lowest layer is held, as is the underside's ending of H. The top's reconstruction and cover were chosen, and weren't tested against others. For this record DFT relaxed all but the 32 held atoms of the slab's 110 (Si₄₀C₄₀H₃₀), in a periodic cell of 10.65 by 10.07 Å at 90° (1.07 nm²) that is 25 Å high.", "dft": "Plane-wave PAW DFT in our DFT code, with a cutoff of 570 eV (around which the plane waves fade out), a 2×2 mesh of k-points shifted from Γ by 0.5 and 0.5 of a step, Gaussian smearing of 0.02 eV and a dipole correction. Each gas is one molecule in a box, at the same cutoff. Structures were converged on r²SCAN+rVV10's own forces, to 0.03 eV/Å unless a doubt says otherwise, by our optimiser, in which a learned potential only chooses the next point. Each energy is then a single point with a search for lower electronic states, magnetic ones included. The values in HSE06-D3(BJ), rev-vdW-DF2, RPBE and ωB97M-V are such single points on r²SCAN+rVV10's structures, and not those methods' own minima or saddles. RPBE has no dispersion term, so can put a state that dispersion binds, as it does a large adsorbed molecule, far too high. The values on a finer k-mesh are single points on the same structures. VASP 6.6.1 repeated r²SCAN+rVV10's single points, with its own PAW datasets and a cutoff of 600 eV.", "search": "Paths were searched with the potential PET-MAD (PET-MAD-S 1.6, learned from r²SCAN without spin), with D3(BJ) added. From 2 choices of reacting atoms it relaxed 95 poses with the bonds half made, tried to climb from 2 of them to saddles, and drove the bonds from 10 other starts, and found 6 paths, repeats included. The choices were of these sorts: SiF₃ goes to the Si atom and F to the C atom; SiF₃ goes to the C atom and F to the Si atom. One of the lowest paths was then tried in DFT. Each saddle has a negative curvature in DFT, and was followed down on both sides. A lower path, or another reaction altogether, may exist. Any barrier between the gas and the path's start wasn't searched for in DFT.", "zero_point_terms": "They are harmonic, from the vibrations of 16 atoms at and around the reacting bonds, with all the others held. Each is for r²SCAN+rVV10's own states, and needn't suit a method whose value is between others.", "warnings": "The optimiser's points go through the program's interface for dynamics, which can warn of a trajectory's energy whenever the search jumps to an unrelated structure. A real change of electronic state at a given structure shows against its single point, and is then listed as a doubt."}, "known_errors": ["This sort of step missed our check against measurements. Against 3 measured activation energies of hydrides' and HCl's sticking on Si(001) and Ge(001), with zero-point terms added and the lowest of our mechanisms for each, r²SCAN+rVV10 was off by 0.33 eV on average (98% of their mean size), and too low in each. On the same structures the error was 0.26 eV (77%) in HSE06-D3(BJ), 0.21 eV (62%) in rev-vdW-DF2, 0.19 eV (57%) in RPBE. An apparent activation energy of sticking is only a rough measure of the saddle's energy from the gas.", "In 94 random steps of this kind, a second search with two to four times the tries found a path more than 0.1 eV lower, or one with no barrier, in 6, where barriers averaged 1.0 eV. Six slower ones hadn't ended, and neither search can find a mechanism that wasn't among its routes.", "On our structures, mostly of non-metals, VASP's single points repeated 133 of r²SCAN+rVV10's barriers to 0.008 eV on average (1% of their mean size), and 159 reaction energies to 0.012 eV (1%). A finer k-mesh moved such values by under 0.01 eV on average (under 1%), and by 0.17 eV at most.", "Energies are electronic ones, extrapolated to no smearing, with no zero-point, thermal or entropy terms and no spin–orbit coupling. They hold for this slab and coverage, and the slab's size wasn't varied for this case."], "reacting_bonds": {"site_and_mechanism": "SiF₃ goes to the C atom and F to the Si atom", "bonds_to_form": ["Si111–C8", "F112–Si9"], "bonds_to_break": ["Si111–F112"]}, "outcome": "One saddle was found on the path.", "values": [{"quantity": "barrier", "definition": "The energy of the saddle less that of the path's start.", "eV": {"r²SCAN+rVV10": 0.15, "HSE06-D3(BJ)": 0.14, "rev-vdW-DF2": 0.19, "RPBE": 0.42, "ωB97M-V": 0.1, "r²SCAN+rVV10 on a finer k-mesh": 0.15, "r²SCAN+rVV10 in VASP": 0.15}, "agreement": "The slab's 4 methods with dispersion span 0.09 eV, or 60% of r²SCAN+rVV10's value.", "zero_point_term_to_add_eV": {"r²SCAN+rVV10": 0.01}}, {"quantity": "saddle's energy from the gas", "definition": "The energy of the saddle less that of the reactants apart. It's negative where the saddle lies below the gas's level.", "eV": {"r²SCAN+rVV10": -0.22, "HSE06-D3(BJ)": -0.25, "rev-vdW-DF2": -0.09, "RPBE": 0.57, "ωB97M-V": -0.31, "r²SCAN+rVV10 on a finer k-mesh": -0.22, "r²SCAN+rVV10 in VASP": -0.22}, "agreement": "The slab's 4 methods with dispersion agree on the sign, and span 0.22 eV, or 100% of r²SCAN+rVV10's value. RPBE, without dispersion, has the opposite sign to r²SCAN+rVV10.", "zero_point_term_to_add_eV": {"r²SCAN+rVV10": 0.03}}, {"quantity": "reverse barrier", "definition": "The energy of the saddle less that of the path's end.", "eV": {"r²SCAN+rVV10": 2.58, "HSE06-D3(BJ)": 2.61, "rev-vdW-DF2": 2.42, "RPBE": 2.13, "ωB97M-V": 2.61, "r²SCAN+rVV10 on a finer k-mesh": 2.58, "r²SCAN+rVV10 in VASP": 2.61}, "agreement": "The slab's 4 methods with dispersion span 0.19 eV, or 7% of r²SCAN+rVV10's value.", "zero_point_term_to_add_eV": {"r²SCAN+rVV10": -0.04}}, {"quantity": "largest rise", "definition": "Each method's own largest rise from one state to a later one, between the reactants and the products, among the states that it calculated. In r²SCAN+rVV10 it's from the path's start to the saddle.", "eV": {"r²SCAN+rVV10": 0.15, "HSE06-D3(BJ)": 0.14, "rev-vdW-DF2": 0.19, "RPBE": 0.57, "ωB97M-V": 0.1, "r²SCAN+rVV10 on a finer k-mesh": 0.15, "r²SCAN+rVV10 in VASP": 0.15}, "agreement": "The slab's 4 methods with dispersion span 0.09 eV, or 60% of r²SCAN+rVV10's value.", "zero_point_term_to_add_eV": {"r²SCAN+rVV10": 0.01}}, {"quantity": "adsorption energy", "definition": "The energy of the path's start less that of the reactants apart. It's negative where the gas binds, before it reacts. Only places near the reacting sites were searched.", "eV": {"r²SCAN+rVV10": -0.36, "HSE06-D3(BJ)": -0.39, "rev-vdW-DF2": -0.28, "RPBE": 0.14, "ωB97M-V": -0.4, "r²SCAN+rVV10 on a finer k-mesh": -0.36, "r²SCAN+rVV10 in VASP": -0.37}, "agreement": "The slab's 4 methods with dispersion agree on the sign, and span 0.12 eV, or 33% of r²SCAN+rVV10's value. RPBE, without dispersion, has the opposite sign to r²SCAN+rVV10.", "zero_point_term_to_add_eV": {"r²SCAN+rVV10": 0.02}}, {"quantity": "reaction energy", "definition": "The energy of the path's end less that of the reactants apart. It's negative where the step releases energy. The product is the minimum in which this path ends, and may not be the lowest.", "eV": {"r²SCAN+rVV10": -2.8, "HSE06-D3(BJ)": -2.86, "rev-vdW-DF2": -2.51, "RPBE": -1.57, "ωB97M-V": -2.92, "r²SCAN+rVV10 on a finer k-mesh": -2.8, "r²SCAN+rVV10 in VASP": -2.83}, "agreement": "The slab's 4 methods with dispersion agree on the sign, and span 0.41 eV, or 15% of r²SCAN+rVV10's value. RPBE, without dispersion, has the same sign as r²SCAN+rVV10.", "zero_point_term_to_add_eV": {"r²SCAN+rVV10": 0.07}}], "rate_constants": {"about": "log₁₀ of rates in s⁻¹ over one saddle at one site, by harmonic transition-state theory. Each takes its method's energies, and r²SCAN+rVV10's quantum vibrations of the atoms that the zero-point terms cover, with those under 50 cm⁻¹ raised to that. The spread is that of the methods with dispersion. It isn't the whole error, since tunnelling, other paths, anharmonic motion and the other atoms' entropy are left out. None is given where a barrier is too low for the theory, or from a molecule that the method binds by under 3kT. They haven't been checked against measurements, and aren't rates of growth or etching.", "tables": [{"of": "From the gas over the saddle. It's for a free site and an ideal gas at 1 Torr, and holds while adsorbed molecules mostly desorb again. None is given where they would mostly fill the site.", "rates": [{"celsius": 1100, "log10_per_second": {"r²SCAN+rVV10": 2.6, "HSE06-D3(BJ)": 2.7, "rev-vdW-DF2": 2.1, "RPBE": -0.3, "ωB97M-V": 2.9}, "spread_in_decades": 0.8}, {"celsius": 1350, "log10_per_second": {"r²SCAN+rVV10": 2.6, "HSE06-D3(BJ)": 2.7, "rev-vdW-DF2": 2.2, "RPBE": 0.2, "ωB97M-V": 2.9}, "spread_in_decades": 0.7}, {"celsius": 1600, "log10_per_second": {"r²SCAN+rVV10": 2.6, "HSE06-D3(BJ)": 2.7, "rev-vdW-DF2": 2.3, "RPBE": 0.5, "ωB97M-V": 2.9}, "spread_in_decades": 0.6}]}, {"of": "From the path's start over the saddle. The molecule can desorb instead, so this doesn't rank gases by how readily they react.", "rates": [{"celsius": 1100, "log10_per_second": {"r²SCAN+rVV10": null, "HSE06-D3(BJ)": 11.0, "rev-vdW-DF2": null, "RPBE": null, "ωB97M-V": 11.1}}]}, {"of": "Backwards from the path's end over the saddle.", "rates": [{"celsius": 1100, "log10_per_second": {"r²SCAN+rVV10": 4.4, "HSE06-D3(BJ)": 4.3, "rev-vdW-DF2": 5.0, "RPBE": 6.0, "ωB97M-V": 4.3}, "spread_in_decades": 0.7}, {"celsius": 1350, "log10_per_second": {"r²SCAN+rVV10": 5.8, "HSE06-D3(BJ)": 5.7, "rev-vdW-DF2": 6.3, "RPBE": 7.2, "ωB97M-V": 5.7}, "spread_in_decades": 0.6}, {"celsius": 1600, "log10_per_second": {"r²SCAN+rVV10": 6.9, "HSE06-D3(BJ)": 6.8, "rev-vdW-DF2": 7.3, "RPBE": 8.1, "ωB97M-V": 6.8}, "spread_in_decades": 0.5}]}]}, "states": {"about": "All of these are r²SCAN+rVV10's, unless a key names another method. An atom's number is its place in the cell, and a bonded neighbour is any atom within about 1.3 times the sum of the covalent radii, which at a saddle can be a mere contact. Energies count from the surface before the step, with any arriving gas far away. An imaginary wavenumber is from DFT's curvature along a direction that the optimiser's model gave, so its size is a lower limit. Stiff vibrations are the harmonic ones above 1300 cm⁻¹, of the atoms around the reacting bonds alone. A slab's gap and edges are those of the whole thin slab at its k-points, surface states and underside included, so they aren't the material's own. Those points omit Γ, so they can overstate even the slab's gap, and serve only to compare states. Where a molecule has no bound empty level, its LUMO is a state of its box. The dipole is the whole cell's, and is positive where its positive end is on top.", "in_order": [{"state": "the surface before the step", "is": "a minimum", "stiff_vibrations_per_cm": [2137, 2200, 3044], "bonded_neighbours_Å": {"C8": "Si9 1.73, Si6 1.82, Si26 1.84", "Si9": "C8 1.73, C11 1.83, C23 1.83"}, "bader_charges_e": {"C8": -2.76, "Si9": 2.71}, "gap_eV": {"r²SCAN+rVV10": 2.04, "HSE06-D3(BJ)": 2.71}, "band_edges_from_the_vacuum_eV": {"r²SCAN+rVV10": {"highest_filled": -5.06, "lowest_empty": -3.02}, "HSE06-D3(BJ)": {"highest_filled": -5.43, "lowest_empty": -2.73}}, "dipole_e_Å": -0.06}, {"state": "the arriving gas", "is": "a molecule of SiF₄", "lengths_Å": {"Si111–F112": 1.56}, "bonded_neighbours_Å": {"Si111": "F115 1.56, F114 1.56, F113 1.56, F112 1.56", "F112": "Si111 1.56"}, "bader_charges_e": {"Si111": 3.4, "F112": -0.85}, "homo_lumo_gap_eV": {"r²SCAN+rVV10": 10.54, "HSE06-D3(BJ)": 11.55}}, {"state": "the path's start", "is": "a minimum", "energy_eV": -0.36, "lengths_Å": {"Si111–C8": 3.67, "F112–Si9": 2.72, "Si111–F112": 1.58}, "stiff_vibrations_per_cm": [2133, 2209, 3052], "bonded_neighbours_Å": {"C8": "Si9 1.73, Si6 1.82, Si26 1.84", "Si9": "C8 1.73, C23 1.82, C11 1.83", "Si111": "F113 1.55, F114 1.56, F115 1.56, F112 1.58", "F112": "Si111 1.58"}, "bader_charges_e": {"C8": -2.77, "Si9": 2.77, "Si111": 3.4, "F112": -0.88, "sum over the atoms from the gas": -0.04}, "gap_eV": {"r²SCAN+rVV10": 2.35, "HSE06-D3(BJ)": 3.0}, "dipole_e_Å": -0.02}, {"state": "the saddle", "is": "a saddle", "energy_eV": -0.22, "lengths_Å": {"Si111–C8": 2.88, "F112–Si9": 2.12, "Si111–F112": 1.64}, "angles_deg": {"F112–Si111–C8": 68, "Si111–F112–Si9": 111}, "imaginary_wavenumber_per_cm": 117, "stiff_vibrations_per_cm": [2113, 2237, 3052], "bonded_neighbours_Å": {"C8": "Si9 1.74, Si6 1.83, Si26 1.85", "Si9": "C8 1.74, C23 1.83, C11 1.83, F112 2.12", "Si111": "F114 1.56, F113 1.56, F115 1.57, F112 1.64", "F112": "Si111 1.64, Si9 2.12"}, "bader_charges_e": {"C8": -2.78, "Si9": 2.88, "Si111": 3.36, "F112": -0.91, "sum over the atoms from the gas": -0.13}, "gap_eV": {"r²SCAN+rVV10": 3.04, "HSE06-D3(BJ)": 3.67}, "dipole_e_Å": -0.16}, {"state": "the path's end", "is": "a minimum", "energy_eV": -2.8, "lengths_Å": {"Si111–C8": 1.87, "F112–Si9": 1.61, "Si111–F112": 3.2}, "stiff_vibrations_per_cm": [2198, 2310, 3037], "bonded_neighbours_Å": {"C8": "Si111 1.87, Si9 1.89, Si6 1.92, Si26 1.95", "Si9": "F112 1.61, C11 1.85, C23 1.86, C8 1.89", "Si111": "F114 1.58, F113 1.58, F115 1.59, C8 1.87", "F112": "Si9 1.61"}, "bader_charges_e": {"C8": -2.87, "Si9": 3.04, "Si111": 3.25, "F112": -0.88, "sum over the atoms from the gas": -0.25}, "gap_eV": {"r²SCAN+rVV10": 3.92, "HSE06-D3(BJ)": 4.53}, "dipole_e_Å": -0.42}]}, "structures": {"about": "Positions in Å of the reacting groups and the atoms that hold them, with the vacuum along +z. The slab is periodic in its plane, so two bonded atoms may be printed a cell apart. The minima and saddles are r²SCAN+rVV10's.", "the path's start": "Si6 6.22 2.57 13.34; C8 6.21 4.39 13.33; Si9 4.65 5.11 13.06; C11 4.46 6.91 13.30; C23 3.52 4.39 11.82; Si26 7.11 5.03 11.86; Si111 4.79 4.77 16.70; F112 3.80 4.37 15.53; F113 6.04 3.86 16.72; F114 5.17 6.27 16.52; F115 4.00 4.60 18.03", "the saddle": "Si6 6.22 2.57 13.32; C8 6.21 4.40 13.35; Si9 4.62 5.09 13.11; C11 4.47 6.91 13.31; C23 3.53 4.39 11.83; Si26 7.12 5.03 11.87; Si111 5.32 4.53 16.09; F112 4.06 4.41 15.04; F113 6.60 3.65 16.14; F114 5.61 6.05 16.26; F115 4.53 4.07 17.37", "the path's end": "Si6 6.21 2.51 13.35; C8 6.21 4.42 13.48; Si9 4.44 5.06 13.31; C11 4.44 6.91 13.30; C23 3.57 4.40 11.81; Si26 7.12 5.04 11.87; Si111 6.72 4.76 15.24; F112 3.60 4.53 14.57; F113 7.91 5.71 15.69; F114 5.50 5.36 16.06; F115 7.09 3.39 15.95"}, "run_times": ["relaxations with the learned potential PET-MAD and D3(BJ) (110 atoms): 23 s on 8 vCPUs (AMD EPYC).", "search for the step's paths with the learned potential PET-MAD and D3(BJ) (115 atoms): 2,946 s on 16 vCPUs (AMD EPYC).", "r²SCAN+rVV10 relaxation in our DFT code, with the learned potential PET-MAD choosing the steps, 3 runs (110 to 115 atoms): 48 to 66 s each on 16 vCPUs (AMD EPYC, Intel Xeon 6975P-C).", "r²SCAN+rVV10 single point in our DFT code, with a search for lower electronic states, 7 runs (110 to 115 atoms): 73 to 276 s each on 16 vCPUs (AMD EPYC, Intel Xeon).", "r²SCAN+rVV10 relaxation of a molecule in our DFT code, with the learned potential PET-MAD choosing the steps (5 atoms): 40 s on 8 vCPUs (Intel Xeon).", "r²SCAN+rVV10 single point of a molecule in our DFT code, with a search for lower electronic states, 2 runs (5 atoms): 40 to 48 s each on 8 vCPUs (Intel Xeon).", "r²SCAN+rVV10 search for saddles and their ends in our DFT code, with the learned potential PET-MAD choosing the steps (115 atoms): 1,288 s on 16 vCPUs (Intel Xeon).", "rev-vdW-DF2 single point of a molecule in our DFT code, with a search for lower electronic states (5 atoms): 17 s on 8 vCPUs (Intel Xeon).", "RPBE single point of a molecule in our DFT code, with a search for lower electronic states (5 atoms): 15 s on 8 vCPUs (AMD EPYC 9755).", "HSE06-D3(BJ) single point of a molecule in our DFT code, with a search for lower electronic states (5 atoms): 32 s on 8 vCPUs (AMD EPYC 9755).", "ωB97M-V single point of a molecule in our DFT code, with a search for lower electronic states (5 atoms): 100 s on 8 vCPUs (AMD EPYC 9755).", "rev-vdW-DF2 single point in our DFT code, with a search for lower electronic states (110 atoms): 71 s on 16 vCPUs (Intel Xeon).", "RPBE single point in our DFT code, with a search for lower electronic states (110 atoms): 40 s on 16 vCPUs (AMD EPYC).", "HSE06-D3(BJ) single point in our DFT code, with a search for lower electronic states (110 atoms): 1,097 s on 16 vCPUs (Intel Xeon).", "ωB97M-V single point in our DFT code, with a search for lower electronic states (110 atoms): 1,848 s on 16 vCPUs (AMD EPYC).", "rev-vdW-DF2 single points on 3 structures in our DFT code, with a search for lower electronic states (115 atoms): 219 s on 16 vCPUs (Intel Xeon).", "RPBE single points on 3 structures in our DFT code, with a search for lower electronic states (115 atoms): 137 s on 16 vCPUs (AMD EPYC).", "HSE06-D3(BJ) single points on 3 structures in our DFT code, with a search for lower electronic states (115 atoms): 1,364 s on 16 vCPUs (AMD EPYC).", "ωB97M-V single points on 3 structures in our DFT code, with a search for lower electronic states (115 atoms): 10,340 s on 16 vCPUs (Intel Xeon).", "r²SCAN+rVV10 single points on 3 structures in our DFT code, with a search for lower electronic states (115 atoms): 556 s on 16 vCPUs (AMD EPYC).", "r²SCAN+rVV10 force constants by finite differences in our DFT code, 4 runs (110 to 115 atoms): 487 to 1,488 s each on 16 vCPUs (AMD EPYC, Intel Xeon).", "r²SCAN+rVV10 force constants by finite differences in our DFT code (5 atoms): 202 s on 8 vCPUs (AMD EPYC 9755)."]}